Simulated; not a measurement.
{"material": "amorphous SiO₂/largely crystalline HfO₂ with an oxide layer of 75% Ti and 25% Tc", "family": "dipole layers between amorphous silica and largely crystalline hafnia", "design": {"dopant": "Tc", "codopant": "Ti", "share": 75}, "added_cations_1e14_per_cm2": {"Tc": 1.81, "Ti": 5.44}, "method": "Learned potentials made this structure. NEP89 quenched the two films, and PET-MAD relaxed them, and then, with every mass set to 25 u, melted the middle of the stack at 5000 K, held it at 3200 K for 4.5 ps, cooled it to 1400 K in 9 ps and then to 100 K, and relaxed it. r²SCAN at 500 eV (PAW, Γ point, dipole correction) then relaxed it for up to 12 steps, towards 0.12 eV/Å. Atoms tagged 0 stayed where the potentials put them, and those tagged 2 moved as one body. The undoped stacks' and crystalline oxides' values were calculated beforehand in the DFT code, with the same PAW files. A threshold shift is the vacuum step of a blank, which is the same stack with a layer of HfO₂, less this stack's. In trials with Tc alone, no chain of bonds joined the silica to the hafnia in 8 of 11 cells. The shift of such a cell is that of two separate faces with the oxide between them, and not of a bonded gate stack.", "check_against_measurements": "This method missed its check: for six elements, differences between mean shifts were 0.32 V off, where 0.25 was allowed and predicting no change gives 0.44. That supports a large change's direction, and not its size. The other quantities are unchecked. No measured shift was compared for Tc. Measured with Ti alone, in other stacks: about +0.25 V for 1 nm of its oxide (Maeng et al., Applied Physics Letters 96, 082905, 2010).", "limits": "There is no silicon channel, gate metal or fixed charge, and the layer was put at the interface by hand. The potentials have no explicit long-range electrostatics. PET-MAD's energies favour large dipoles more than r²SCAN's do, so it probably exaggerates differences between layers. The slab's free faces can set its gap. The melt's height is fixed by an assumed volume for each oxide, which the added thickness mostly repeats.", "note": "This is one small glass. Its step scatters from glass to glass by 0.6 to 1.2 V, depending on the layer, so only the mean of many is a prediction. A state's shares are as the DFT code divides it among the atoms, and another division would give other shares.", "zero_of_the_shifts": "The blank only adds HfO₂ to HfO₂, which should shift nothing, yet its vacuum step lies 0.26 ± 0.05 V from that of the stack with no layer, for an unknown cause. So the zero of these shifts is unsure by about that much, and those from the blank were mostly more negative than the measured ones.", "threshold_shift_of_all_cells_V": {"mean": -0.349, "standard_error": 0.079, "cells": 114, "mean_from_the_stack_with_no_layer": -0.101}, "r2SCAN": {"vacuum_step_hafnia_less_silica_eV": -1.502, "slab_gap_eV": 1.257, "highest_filled_state_shares": {"O": 0.94, "Si": 0.0, "Hf": 0.04, "Ti": 0.02, "Tc": 0.0}, "lowest_empty_state_shares": {"O": 0.48, "Si": 0.0, "Hf": 0.03, "Ti": 0.01, "Tc": 0.48}, "threshold_shift_V": -0.32, "largest_force_left_eV_per_angstrom": 0.044, "dopants": {"Tc": {"effective_coordination_number": 3.92, "oxygen_bond_angstrom": 1.715, "share_of_its_oxygens_on_Si": 0.0, "share_of_its_oxygens_on_Hf": 0.62}, "Ti": {"effective_coordination_number": 4.2, "oxygen_bond_angstrom": 1.866, "share_of_its_oxygens_on_Si": 0.25, "share_of_its_oxygens_on_Hf": 0.67}}, "Si_O_Si_bridges": 43, "oxygens_on_one_Si": 10, "O_O_bonds": 0}, "structure_from_the_learned_potentials": {"cell_angstrom": [10.5, 10.5, 30.0], "elements": "O O Si O O O O O O Si Si Si Si O O Si O Si O O O Si Si O O Si O O Si O O O O Si O Si Si O O Si O O O O O O O O Si O O O Si O O O O Si Si Si Si O Si Si O O O O O Si O O Hf O O Hf O Hf Hf O O O Hf Hf O O Hf O Hf O Hf O O O Hf O Hf O O O O O Hf O O O O O O O O O O O O O O O O Hf O O Hf Hf O O O Hf O O Hf Hf O O O Hf O O Hf Hf O Hf Hf Hf Ti O O O Ti O Ti Ti O O Tc O O O O O O O Ti O O O Tc Ti O O O", "tags": "110010010100100011101110111010101001111001101001011001010110000100111010212121212121211122222212111112212222111211112111111211222211222212212122111111111111111111111111111", "positions_angstrom": [[8.317, 2.969, 12.567], [4.54, 8.261, 10.069], [0.344, 5.976, 6.331], [9.718, 9.804, 5.519], [4.601, 2.473, 10.577], [4.152, 6.838, 8.017], [7.251, 0.693, 5.403], [1.602, 6.146, 12.635], [0.529, 8.757, 7.638], [6.89, 10.202, 11.489], [0.458, 9.596, 9.01], [3.5, 6.407, 6.59], [6.696, 5.542, 10.293], [6.832, 5.11, 6.881], [0.654, 3.058, 8.062], [5.507, 4.121, 6.749], [6.864, 10.364, 9.882], [9.698, 9.059, 11.449], [7.798, 5.851, 9.147], [6.113, 8.684, 8.023], [2.141, 2.443, 10.018], [5.331, 3.69, 9.847], [10.465, 6.219, 12.61], [4.323, 5.068, 6.134], [10.192, 2.472, 10.685], [1.947, 9.775, 11.546], [0.676, 2.748, 17.168], [5.189, 3.599, 8.257], [0.69, 2.134, 9.401], [5.562, 2.706, 5.877], [6.694, 6.877, 11.2], [8.28, 10.356, 7.607], [6.55, 1.095, 12.182], [6.818, 10.139, 8.29], [4.544, 0.043, 5.487], [8.209, 1.888, 15.95], [3.153, 2.13, 11.226], [5.814, 9.151, 12.069], [9.643, 9.182, 9.828], [5.759, 1.071, 6.04], [3.595, 9.379, 7.638], [5.048, 5.3, 10.115], [6.872, 3.886, 10.447], [9.48, 6.137, 7.26], [0.397, 10.017, 12.02], [8.721, 3.647, 7.611], [3.735, 7.748, 5.628], [1.75, 9.264, 9.999], [0.486, 8.895, 6.004], [9.971, 4.831, 11.951], [9.944, 7.495, 11.768], [1.92, 6.02, 6.808], [4.563, 8.34, 8.442], [5.863, 2.931, 13.862], [1.916, 9.595, 5.559], [0.261, 2.757, 13.463], [0.292, 7.362, 5.434], [5.31, 7.755, 11.431], [7.134, 2.126, 13.261], [8.717, 0.44, 6.135], [3.476, 9.358, 6.009], [0.119, 4.393, 5.852], [10.071, 3.192, 6.846], [9.863, 3.206, 12.161], [9.642, 1.796, 6.134], [0.574, 0.648, 8.634], [2.541, 8.725, 12.61], [3.053, 3.056, 12.548], [8.639, 3.23, 18.475], [8.234, 5.179, 7.748], [8.336, 9.69, 11.963], [5.866, 0.78, 7.637], [6.616, 5.846, 23.07], [6.426, 8.449, 20.256], [4.867, 6.959, 22.779], [5.049, 5.827, 16.535], [6.615, 4.473, 24.542], [4.686, 4.46, 20.438], [1.369, 3.182, 24.17], [8.81, 8.261, 19.154], [3.118, 4.473, 24.541], [6.533, 0.426, 20.958], [8.367, 8.432, 24.166], [3.996, 3.41, 14.224], [1.37, 9.688, 22.583], [9.049, 3.328, 15.772], [8.435, 4.135, 20.479], [8.263, 0.577, 18.979], [3.116, 5.846, 23.067], [3.116, 9.723, 24.542], [10.117, 0.599, 23.066], [10.117, 4.476, 24.543], [3.117, 2.032, 24.597], [6.617, 7.282, 24.595], [1.32, 9.772, 20.365], [1.368, 4.437, 22.586], [0.067, 6.388, 19.205], [10.02, 5.57, 20.946], [9.967, 5.822, 17.135], [3.175, 3.221, 20.954], [7.254, 9.067, 17.003], [8.365, 4.437, 22.587], [8.367, 3.182, 24.169], [4.38, 7.808, 16.855], [10.117, 2.034, 24.594], [3.116, 7.282, 24.592], [4.867, 1.711, 22.779], [10.117, 7.285, 24.594], [3.423, 5.822, 20.955], [2.416, 9.8, 16.585], [3.408, 5.066, 17.31], [8.365, 9.687, 22.582], [10.064, 0.121, 20.958], [0.386, 10.275, 18.538], [6.62, 3.215, 20.296], [3.092, 0.123, 20.968], [8.366, 6.962, 22.778], [0.875, 7.907, 20.171], [5.562, 6.125, 18.663], [9.275, 9.513, 17.488], [3.192, 8.906, 19.065], [6.674, 5.698, 20.958], [6.314, 1.901, 18.738], [6.617, 0.596, 23.069], [1.626, 2.116, 19.378], [10.047, 2.887, 20.561], [10.116, 9.725, 24.535], [1.368, 8.432, 24.166], [4.867, 9.684, 22.585], [1.368, 1.714, 22.779], [8.188, 9.762, 20.475], [2.63, 3.357, 17.794], [4.868, 4.435, 22.584], [6.618, 2.032, 24.595], [6.618, 9.723, 24.541], [4.868, 8.43, 24.168], [1.384, 4.711, 19.164], [8.367, 1.713, 22.778], [3.117, 0.597, 23.07], [10.216, 1.794, 18.713], [1.367, 6.962, 22.777], [4.853, 9.825, 20.368], [10.116, 5.848, 23.07], [4.868, 3.181, 24.168], [8.546, 4.598, 17.172], [2.75, 2.77, 15.706], [7.944, 9.02, 14.358], [1.53, 7.269, 17.716], [2.859, 7.152, 13.413], [1.023, 4.823, 15.301], [0.687, 3.175, 15.272], [6.932, 6.802, 19.525], [6.868, 2.052, 16.835], [9.295, 0.885, 16.645], [2.824, 8.405, 17.39], [6.122, 7.145, 15.154], [9.972, 6.519, 14.138], [6.906, 5.007, 16.664], [2.155, 7.388, 15.175], [7.829, 1.325, 14.497], [4.439, 6.945, 12.514], [10.123, 8.333, 16.227], [0.42, 6.754, 15.658], [2.908, 0.578, 11.625], [5.417, 9.899, 14.983], [4.222, 5.249, 14.751], [6.632, 8.798, 15.356], [1.461, 3.592, 20.677], [4.549, 3.082, 18.649], [5.163, 0.329, 18.746], [8.411, 5.651, 19.01]]}, "structure_after_r2SCAN": {"cell_angstrom": [10.5, 10.5, 30.0], "elements": "O O Si O O O O O O Si Si Si Si O O Si O Si O O O Si Si O O Si O O Si O O O O Si O Si Si O O Si O O O O O O O O Si O O O Si O O O O Si Si Si Si O Si Si O O O O O Si O O Hf O O Hf O Hf Hf O O O Hf Hf O O Hf O Hf O Hf O O O Hf O Hf O O O O O Hf O O O O O O O O O O O O O O O O Hf O O Hf Hf O O O Hf O O Hf Hf O O O Hf O O Hf Hf O Hf Hf Hf Ti O O O Ti O Ti Ti O O Tc O O O O O O O Ti O O O Tc Ti O O O", "tags": "110010010100100011101110111010101001111001101001011001010110000100111010212121212121211122222212111112212222111211112111111211222211222212212122111111111111111111111111111", "positions_angstrom": [[8.325, 2.939, 12.553], [4.534, 8.255, 10.068], [0.344, 5.976, 6.331], [9.718, 9.804, 5.519], [4.598, 2.441, 10.541], [4.152, 6.838, 8.017], [7.251, 0.693, 5.403], [1.577, 6.156, 12.47], [0.529, 8.757, 7.638], [6.879, 10.21, 11.466], [0.458, 9.596, 9.01], [3.5, 6.407, 6.59], [6.687, 5.523, 10.285], [6.832, 5.11, 6.881], [0.654, 3.058, 8.062], [5.507, 4.121, 6.749], [6.852, 10.379, 9.871], [9.68, 9.056, 11.444], [7.795, 5.834, 9.152], [6.113, 8.684, 8.023], [2.12, 2.46, 10.017], [5.333, 3.673, 9.843], [10.442, 6.165, 12.503], [4.323, 5.068, 6.134], [10.156, 2.409, 10.64], [1.944, 9.774, 11.535], [0.788, 2.52, 17.019], [5.189, 3.599, 8.257], [0.686, 2.124, 9.381], [5.562, 2.706, 5.877], [6.699, 6.857, 11.19], [8.28, 10.356, 7.607], [6.5, 1.103, 12.145], [6.818, 10.139, 8.29], [4.544, 0.043, 5.487], [8.294, 1.67, 15.863], [3.15, 2.13, 11.198], [5.838, 9.128, 12.045], [9.648, 9.173, 9.825], [5.759, 1.071, 6.04], [3.595, 9.379, 7.638], [5.038, 5.279, 10.12], [6.868, 3.872, 10.456], [9.48, 6.137, 7.26], [0.4, 9.974, 12.034], [8.721, 3.647, 7.611], [3.735, 7.748, 5.628], [1.751, 9.265, 9.994], [0.486, 8.895, 6.004], [9.962, 4.783, 11.822], [9.866, 7.483, 11.77], [1.92, 6.02, 6.808], [4.563, 8.34, 8.442], [5.936, 2.907, 13.893], [1.916, 9.595, 5.559], [0.289, 2.707, 13.356], [0.292, 7.362, 5.434], [5.32, 7.741, 11.408], [7.157, 2.074, 13.234], [8.717, 0.44, 6.135], [3.476, 9.358, 6.009], [0.119, 4.393, 5.852], [10.071, 3.192, 6.846], [9.852, 3.168, 12.087], [9.642, 1.796, 6.134], [0.574, 0.648, 8.634], [2.579, 8.731, 12.581], [3.079, 3.074, 12.508], [8.785, 3.002, 18.377], [8.234, 5.179, 7.748], [8.344, 9.759, 11.932], [5.866, 0.78, 7.637], [6.683, 5.471, 22.955], [6.575, 8.155, 20.41], [4.934, 6.585, 22.664], [5.219, 5.676, 16.44], [6.682, 4.098, 24.427], [4.713, 3.905, 20.417], [1.436, 2.808, 24.055], [8.761, 8.051, 19.027], [3.185, 4.099, 24.426], [6.56, 0.149, 20.822], [8.435, 8.058, 24.051], [4.062, 3.388, 14.156], [1.437, 9.313, 22.468], [9.128, 3.111, 15.687], [8.498, 3.852, 20.345], [8.359, 0.359, 18.895], [3.183, 5.471, 22.952], [3.184, 9.348, 24.427], [10.184, 0.225, 22.951], [10.184, 4.101, 24.428], [3.184, 1.658, 24.482], [6.684, 6.908, 24.48], [1.378, 9.453, 20.244], [1.436, 4.062, 22.471], [0.206, 6.017, 19.061], [10.156, 5.225, 20.825], [10.022, 5.577, 17.025], [3.198, 2.739, 20.972], [7.303, 9.064, 16.836], [8.432, 4.063, 22.472], [8.435, 2.807, 24.054], [4.332, 7.655, 16.512], [10.184, 1.659, 24.479], [3.183, 6.907, 24.477], [4.934, 1.336, 22.664], [10.184, 6.91, 24.479], [3.446, 5.321, 20.804], [2.312, 9.57, 16.446], [3.76, 4.764, 17.373], [8.433, 9.312, 22.467], [10.142, -0.208, 20.864], [0.451, 10.027, 18.441], [6.721, 2.855, 20.176], [3.179, -0.266, 20.832], [8.434, 6.587, 22.663], [0.923, 7.602, 19.981], [5.892, 6.515, 18.272], [9.32, 9.306, 17.398], [3.23, 8.596, 18.842], [6.706, 5.348, 20.766], [6.398, 1.493, 18.666], [6.684, 0.222, 22.954], [1.742, 1.863, 19.215], [10.166, 2.596, 20.442], [10.184, 9.351, 24.42], [1.435, 8.058, 24.051], [4.934, 9.309, 22.47], [1.436, 1.339, 22.664], [8.255, 9.52, 20.385], [2.758, 3.089, 17.671], [4.935, 4.06, 22.469], [6.685, 1.658, 24.48], [6.685, 9.349, 24.426], [4.935, 8.055, 24.053], [1.502, 4.403, 18.989], [8.434, 1.338, 22.663], [3.184, 0.222, 22.955], [10.341, 1.56, 18.568], [1.434, 6.588, 22.662], [4.945, 9.437, 20.248], [10.183, 5.473, 22.955], [4.935, 2.806, 24.053], [8.614, 4.352, 17.088], [2.869, 2.62, 15.597], [8.119, 8.882, 14.227], [1.616, 6.942, 17.516], [2.84, 7.118, 13.303], [1.145, 4.662, 15.233], [0.772, 3.018, 15.156], [7.126, 6.651, 19.458], [6.981, 1.777, 16.794], [9.393, 0.664, 16.53], [2.827, 8.167, 17.177], [6.406, 6.95, 15.123], [9.953, 6.304, 14.053], [6.936, 4.66, 16.623], [2.105, 7.274, 15.042], [7.861, 1.174, 14.4], [4.457, 6.916, 12.488], [10.112, 8.083, 16.162], [0.431, 6.55, 15.547], [2.886, 0.59, 11.624], [5.5, 9.633, 14.748], [4.248, 5.217, 14.695], [6.788, 8.647, 15.194], [1.545, 3.317, 20.569], [4.581, 2.631, 18.636], [5.298, -0.126, 18.601], [8.54, 5.399, 18.929]]}, "run_times": ["melt and quench of 2 cells with the learned potential PET-MAD, 64 runs (171 atoms): 2,274 to 5,690 s each on 4 vCPUs (AMD EPYC, Intel Xeon).", "r²SCAN relaxation, 128 runs (171 atoms): 137 to 883 s each on 16 vCPUs (AMD EPYC, Intel Xeon).", "HSE06 single point, 3 runs (171 atoms): 1,009 to 1,162 s each on 16 vCPUs (AMD EPYC)."]}